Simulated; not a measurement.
{"step": "Ti(N(CH3)2)* → Ti(CH3NCH2)* + H*", "face": "Al₃Ti(110)", "about": "Part of a network of reactions for the thermal atomic layer deposition of Al3Ti on itself. The slab was cut from the crystal at rev-vdW-DF2's lattice (a = 3.833, c = 8.610 Å), and is 8.1 Å thick, with its lowest 57% of atoms held and Al outermost. In rev-vdW-DF2 it had the lowest surface energy of 23 endings of 9 low-index faces that aren't polar, each in its smallest cell, at chemical potentials midway between those of the film's equilibria with its two neighbouring solids. In rev-vdW-DF2's tests of this slab with Cl, CO and an adatom, a finer k-mesh than the energies' moved an energy of adsorption by up to 0.03 eV (1.9%), a wider cell (where the site was the same) by 0.007 eV (0.5%), and more held layers by 0.07 eV (4.5%), where the percentages are of those energies' mean size.", "method": "Plane-wave PAW DFT in our DFT code. rev-vdW-DF2 made the structures and vibrations, from starts that learned potentials proposed, and r²SCAN+rVV10, optB88-vdW and RPBE are single points on those structures. optB88-vdW is close kin to rev-vdW-DF2, so their agreement shows little, and RPBE has no dispersion, so it binds large fragments too weakly. A star marks what is adsorbed. Each fragment is alone in its cell on a clean face, where a film that grows is crowded and rough. Energies are electronic, with no zero-point energy unless they say so. The slab is Al66Ti18, with its lowest 48 atoms held, in a cell of 1.40 nm² by 25 Å, with a dipole correction. Its k-mesh is 2×2 shifted for structures and 3×3 shifted for energies, which are extrapolated from a Gaussian smearing of 0.2 eV. Each energy had a search for lower electronic states. rev-vdW-DF2's also tested for a magnet, and the other methods have spin only where it found one. Wavenumbers are with the slab held still, so by the reduced mass the stretch of a bond to one of its atoms is too low, by up to about half where that atom is much the lighter. Reactants and products are each at their lowest found, and apart, from runs that aren't among those timed here. Atoms count as bonded within 1.22 times the sum of their covalent radii plus 0.1 Å, and hollows of different stacking aren't told apart.", "search": "The learned potential PET-MAD began 18 scans and 40 guesses with the bonds half made, and refined the lowest, which it also tried at 24 other places. Another learned potential climbed from 32 copies of the lowest tops. DFT tried 4 of the lowest paths, and a lower one may exist. Moves between sites and conformers are taken to be faster than the step. One calculator jumped between all these structures, which is the likely cause of any warning on its trajectory's energy.", "known_errors": ["Against 15 barriers of small molecules on Ru, Rh, Ir and NiAl, derived from measurements (three are those of functionals that match molecular beams, one of them RPBE), the mean absolute error was 0.41 eV (46% of the mean size) in rev-vdW-DF2, 0.50 (55%) in r²SCAN+rVV10, 0.35 (39%) in optB88-vdW and 0.16 (18%) in RPBE. On average rev-vdW-DF2 put the 7 from the gas 0.56 eV (77%) too low, the 5 splittings on the surface 0.29 eV (31%) too low and the 3 recombinations 0.28 eV (22%) too high. In rev-vdW-DF2, 29 differences between them of over 0.2 eV (0.87 on average) were 58% off, and 86% had the right sign. So rev-vdW-DF2 missed our pass mark (0.2 eV and 25%, with differences under 50% off and 85% right in sign). RPBE met it. Trends between faces are barely tested. No measured case had a halogen, a precursor or a large ligand, or was on Mo or a silicide.", "In all 26 whole reactions that were checked against tabulated enthalpies (of metal halides, carbonyls and RuO₄), all four methods put the way from the gaseous precursor to the film too far uphill, by a mean 1.6 to 1.9 eV a molecule (47% to 57% of the mean size). Their spread doesn't show this error, and how it's shared among the steps is unknown.", "A random 162 steps were searched again on PET-MAD alone, about three times as hard and from another seed. In rev-vdW-DF2 its top was over 0.1 eV lower (about 14% of a typical barrier) in 24, and that much higher in 11. Only 10 of the lower ones were converged saddles that lead to the products, and those were at most 0.5 eV lower.", "As a test of the program alone, VASP made r²SCAN+rVV10 single points on the same structures for 1099 steps of smaller fragments without spin. Its barriers differed from our DFT code's by a mean 0.004 eV (0.6% of their mean size), and by at most 0.03."], "outcome": "The top is a saddle that was converged on DFT's forces, with a negative curvature along its mode. DFT relaxations from its two sides gave the structures before and after it. Those could stop at 0.05 eV/Å, so either may be a shelf and no true minimum.", "top_above_the_reactants_eV": {"rev-vdW-DF2": 0.54, "r²SCAN+rVV10": 0.81, "optB88-vdW": 0.59, "RPBE": 0.62, "range": "0.27 eV, 42% of their mean size (0.27 eV without RPBE)"}, "reaction_energy_eV": {"rev-vdW-DF2": 0.07, "r²SCAN+rVV10": 0.14, "optB88-vdW": 0.09, "RPBE": 0.22, "range": "0.15 eV, 115% of their mean size (0.07 eV without RPBE)", "signs": "agree"}, "rates": {"about": "By transition-state theory, at kT/h over the highest in free energy of the top and the two sides, with no tunnelling, diffusion or count of equivalent paths. Where two fragments meet, a constant is per site, and is to be multiplied by both coverages. The adsorbate's atoms vibrate harmonically on a rigid slab, with imaginary modes and those under 50 cm⁻¹ raised to that, which understates the entropy of what is loosely bound.", "°C": [200, 300, 400], "forward": {"rev-vdW-DF2_zero_point_change_to_the_top_eV": -0.13, "rev-vdW-DF2_prefactor_over_the_top_at_300_°C_per_s": "2.9e+12", "log10_rate_constant_per_s": {"rev-vdW-DF2": [8.1, 8.9, 9.5], "r²SCAN+rVV10": [5.2, 6.5, 7.4], "optB88-vdW": [7.6, 8.5, 9.1], "RPBE": [7.2, 8.2, 8.8], "range": [2.9, 2.4, 2.1], "range_without_RPBE": [2.9, 2.4, 2.1]}}, "backward": {"rev-vdW-DF2_zero_point_change_to_the_top_eV": 0.01, "rev-vdW-DF2_prefactor_over_the_top_at_300_°C_per_s": "1.1e+13", "log10_rate_constant_per_s": {"rev-vdW-DF2": [7.9, 8.9, 9.5], "r²SCAN+rVV10": [5.7, 7.0, 7.9], "optB88-vdW": [7.6, 8.6, 9.3], "RPBE": [8.6, 9.4, 10.0], "range": [2.9, 2.4, 2.1], "range_without_RPBE": [2.2, 1.9, 1.6]}}}, "in_rev-vdW-DF2": {"apart": {"Ti(N(CH3)2)*": "Ti to 4 Al and 1 Ti; N to 1 Al", "Ti(CH3NCH2)*": "Ti to 5 Al and 1 Ti; C to 1 Al; N to 1 Al", "H*": "H to 2 Al and 1 Ti"}, "along_the_path": {"before": {"eV_against_the_top_on_the_structures_mesh": -0.48, "parting_C2–H4_Å": 1.13, "bonded": "Ti to 4 Al and 1 Ti; N to 1 Al"}, "top": {"eV_against_the_top_on_the_structures_mesh": 0.0, "parting_C2–H4_Å": 1.6, "bonded": "Ti to 4 Al and 1 Ti; N to 1 Al"}, "after": {"eV_against_the_top_on_the_structures_mesh": -0.39, "parting_C2–H4_Å": 2.54, "bonded": "Ti to 5 Al and 1 Ti; H to 1 Al; N to 1 Al"}}, "at_the_top": {"bonds_to_the_slab_Å": {"Ti1–Ti(s)": [2.55], "Ti1–Al(s)": [2.66, 2.79, 2.83, 2.93], "N6–Al(s)": [1.97]}, "own_bonds_Å": {"Ti1–C2": 2.23, "Ti1–H4": 1.79, "Ti1–N6": 2.12, "C2–N6": 1.42, "N6–C7": 1.47}, "bader_charge_e": -0.35, "bader_charges_e": {"Ti1": 0.88, "C2": 0.16, "N6": -1.39, "C7": 0.32}, "work_function_eV": {"clean": 4.3, "with_it": 3.78}, "d_band_centre_of_the_bonded_atoms_when_clean_eV": 1.23, "largest_move_of_a_slab_atom_Å": 0.16, "wavenumbers_cm-1": "948i 82 111 134 182 193 203 226 251 390 430 490 559 904 922 1051 1075 1097 1187 1199 1392 1418 1426 1446 1594 2892 2930 2948 2979 3002", "structure_Å": "Ti1 0.00 0.00 1.16; C2 1.71 -0.53 2.48; H3 2.77 -0.47 2.19; H4 1.46 0.86 1.74; H5 1.55 -0.29 3.55; N6 1.00 -1.66 2.01; C7 0.43 -2.57 3.02; H8 -0.27 -3.26 2.53; H9 1.23 -3.15 3.51; H10 -0.12 -2.01 3.80; Ti(s) -0.12 -0.10 -1.39; Al(s) -1.50 -2.21 -0.04; Al(s) 1.25 2.13 0.15; Al(s) 1.28 -2.26 0.15; Al(s) -1.49 2.15 0.07"}}, "doubts": ["Some of these results are doubtful; see the notes after them."], "notes_on_the_results": {"doubts": ["Ti(N(CH3)2)* had the program's warning on its electronic state: unconfirmed state."]}, "run_times": ["a search for a fragment's poses with the learned potential PET-MAD (94 atoms): 419 s on 16 vCPUs (AMD EPYC).", "a search for a step's saddles with the learned potential PET-MAD (94 atoms): 1,416 s on 16 vCPUs (Intel Xeon).", "rev-vdW-DF2 search for a saddle and its ends in our DFT code, with the learned potential PET-MAD choosing the steps, 2 runs (94 atoms): 317 to 571 s each on 16 vCPUs (AMD EPYC).", "rev-vdW-DF2 relaxation of a slab in our DFT code (84 atoms): 22 s on 16 vCPUs (AMD EPYC).", "rev-vdW-DF2 single point on a slab in our DFT code, with a search for lower electronic states, 3 runs (84 to 94 atoms): 16 to 251 s each on 16 vCPUs (AMD EPYC).", "r²SCAN+rVV10 single point on a slab in our DFT code, with a search for lower electronic states, 2 runs (84 to 94 atoms): 87 to 112 s each on 16 vCPUs (AMD EPYC).", "optB88-vdW single point on a slab in our DFT code, with a search for lower electronic states, 2 runs (84 to 94 atoms): 23 to 81 s each on 16 vCPUs (AMD EPYC, Intel Xeon).", "RPBE single point on a slab in our DFT code, with a search for lower electronic states, 2 runs (84 to 94 atoms): 21 to 30 s each on 16 vCPUs (AMD EPYC).", "searches for saddles and their ends with a learned potential, and not DFT (94 atoms): 34 s on one shared H100.", "rev-vdW-DF2 force constants of an adsorbate by finite differences in our DFT code, 2 runs (94 atoms): 331 to 400 s each on 16 vCPUs (AMD EPYC)."]}